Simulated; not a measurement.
{"formula": "CaBi2", "space_group": "Cmcm", "property": "relaxed structure and ground state", "method": {"name": "optB86b-vdW", "program": "VASP 6.6.1", "in_general": "The crystal is relaxed with density functional theory in VASP, a plane-wave PAW code, using optB86b-vdW, a nonlocal van der Waals functional, with spin. DFT starts from a learned potential's guess (PET-MAD or PET-OMat) where that lies near the starting structure, and from the starting structure too where the guess goes far. A few collinear magnetic orders are tried wherever a moment survives, and the relaxation keeps the starting symmetry unless such an order lowers it. All this is at 0 K, for perfectly ordered crystals, without zero-point energy, spin–orbit coupling or a Hubbard U. VASP gives the energies, forces and stresses, and our own optimiser moves the atoms and the cell, with the stress corrected for the finite cutoff."}, "structure": {"cell": {"a": 4.735, "b": 17, "c": 4.536}, "sites": [["Ca", "4c", 0, 0.0986, 0.25], ["Bi", "4c", 0, 0.4342, 0.25], ["Bi", "4c", 0, 0.742, 0.25]], "relaxed_in": "optB86b-vdW", "starting_structure": "a measured one from the Crystallography Open Database", "before_relaxation": {"space_group": "Cmcm", "cell": {"a": 4.697, "b": 17.069, "c": 4.613}, "sites": [["Ca", "4c", 0, 0.0974, 0.25], ["Bi", "4c", 0, 0.4342, 0.25], ["Bi", "4c", 0, 0.7449, 0.25]]}}, "values": {"volume_Å3_per_atom": 30.42, "density_g_per_cm3": 8.33, "formation_energy_eV_per_atom": -0.605, "band_gap_eV": 0.0, "magnetic_order": "none"}, "measured": ["Measured at an unlisted temperature: a = 4.697 Å, b = 17.069 Å and c = 4.613 Å (Winiarski et al., Physical Chemistry Chemical Physics, 2016; COD 7226121). The relaxed volume is 1.3% smaller. In the measured cell, the relaxed fractional coordinates put every atom within 0.05 Å of its measured place."], "notes_on_the_results": {"notes": ["Relaxed CaBi₂: space group Cmcm, 6 atoms in the primitive cell, 30.42 Å³ per atom, 8.33 g/cm³", "Neighbours: Ca has 10 Bi at 3.33 to 3.66 Å and 2 Ca at 4.05 Å. Bi1 has 2 Bi at 3.19 Å and 6 Ca (4 at 3.33 and 2 at 3.66 Å). Bi2 has 4 Bi at 3.29 Å and 4 Ca (2 at 3.40 and 2 at 3.53 Å).", "Formation energy: −0.605 eV per atom, from fcc Ca (space group Fm-3m) and rhombohedral Bi (space group R-3m).", "Magnetism: no moments survive from a start with parallel spins.", "Band gap (optB86b-vdW): none, so it is a metal. The density of states at the Fermi level, averaged over about 0.1 eV, is 0.33 per eV per atom."]}, "run_times": {"this_calculation": ["VASP, optB86b-vdW single point, 2 runs (6 atoms): 41 s (32 k-points, spin-polarised, light settings) and 97 s (280 k-points) on 16 vCPUs.", "The learned potential PET-OMat, finite-difference Hessian to precondition DFT's relaxation, 2 runs (6 atoms): 8 to 10 s each on 4 vCPUs (Intel Xeon).", "VASP, optB86b-vdW relaxation, 2 runs (6 atoms, 6 steps): 5.5 min (280 k-points) and 46 min (96 k-points) on 16 vCPUs.", "VASP, optB86b-vdW single point with band energies (6 atoms, 280 k-points, bands at 116 k-points): 2.3 min on 16 vCPUs (Intel Xeon).", "Together these used 15 vCPU-hours."]}}